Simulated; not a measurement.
{"formula": "YPd2In2", "space_group": "P2_1/m", "property": "Bader charges", "method": {"name": "r²SCAN, with Bader's analysis of the density", "program": "our DFT code", "known_error": "In our tests on over 100 crystals, our DFT code's and VASP's mean charges of an element differed by 0.01 e in the median, and by about 0.3 e at most, in perchlorates, where our DFT code's match a calculation with all the electrons."}, "notes": ["Sites are numbered by element in the order of the structure's list, and are given only where an element's atoms differ by 0.05 e or more.", "A Bader charge is not an oxidation state: in a salt it's usually smaller, and in an alloy it also counts how the atoms share the space.", "Our own script averages the atoms' charges, and gives any maximum of the density on a bond between two like atoms of a non-metal or metalloid to those atoms.", "Electrons between the atoms, as in an electride, count as an atom's unless the density has a maximum there."], "values": {"mean_charges_e": {"Y": 1.75, "Pd": -1.03, "In": 0.16}, "charges_of_unlike_sites_e": {"In1": 0.21, "In2": 0.11}, "mean_basin_volumes_Å3": {"Y": 16.1, "Pd": 22.7, "In": 22.5}}, "structure": {"cell": {"a": 5.274, "b": 4.694, "c": 8.955, "beta": 106.18}, "sites": [["Y", "2e", 0.2072, 0.25, 0.2622], ["Pd", "2e", 0.0992, 0.25, 0.9032], ["Pd", "2e", 0.6777, 0.25, 0.5374], ["In", "2e", 0.2195, 0.25, 0.6255], ["In", "2e", 0.6362, 0.25, 0.9647]], "relaxed_in": "r²SCAN", "starting_structure": "a calculated one from the Alexandria database"}, "ground_state": {"method": "r²SCAN", "program": "our DFT code", "energy_above_hull_meV_per_atom": 34, "magnetic_order": "none"}, "run_times": {"this_property": ["Our DFT code, r²SCAN single point with Bader charges (10 atoms, 480 k-points): 19 s on 16 vCPUs (AMD EPYC)."]}}